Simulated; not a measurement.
{"formula": "NiRu2Pt", "space_group": "Pmm2", "property": "Bader charges", "method": {"name": "r²SCAN, with Bader's analysis of the density", "program": "our DFT code", "known_error": "In our tests on over 100 crystals, our DFT code's and VASP's mean charges of an element differed by 0.01 e in the median, and by about 0.3 e at most, in perchlorates, where our DFT code's match a calculation with all the electrons."}, "notes": ["Sites are numbered by element in the order of the structure's list, and are given only where an element's atoms differ by 0.05 e or more.", "A Bader charge is not an oxidation state: in a salt it's usually smaller, and in an alloy it also counts how the atoms share the space.", "Our own script averages the atoms' charges, and gives any maximum of the density on a bond between two like atoms of a non-metal or metalloid to those atoms.", "Electrons between the atoms, as in an electride, count as an atom's unless the density has a maximum there.", "The values leave out spin–orbit coupling."], "caution": "The crystal's structure or ground state is in some doubt; see the notes after the results.", "structure": {"cell": {"a": 2.684, "b": 3.706, "c": 5.338}, "sites": [["Ni", "1a", 0, 0, 0], ["Ru", "1a", 0, 0, 0.4764], ["Ru", "1d", 0.5, 0.5, 0.2471], ["Pt", "1d", 0.5, 0.5, 0.756]], "relaxed_in": "r²SCAN", "starting_structure": "a calculated one from the Alexandria database"}, "values": {"mean_charges_e": {"Ni": 0.2, "Ru": 0.14, "Pt": -0.48}, "charges_of_unlike_sites_e": {"Ru1": 0.18, "Ru2": 0.1}, "mean_basin_volumes_Å3": {"Ni": 10.3, "Ru": 13.4, "Pt": 16.1}}, "ground_state": {"method": "r²SCAN", "program": "our DFT code", "energy_above_hull_meV_per_atom": 90, "magnetic_order": "antiferromagnetic", "kind_of_order_is_decided_in_this_method": false}, "notes_on_the_results": {"notes": ["The remaining notes are on the crystal's structure and ground state.", "The magnetic order is undecided, since the lowest states are too close to rank with confidence. DFT often gives a metal weak moments that the real one lacks, so this one's may not be real."]}, "run_times": {"this_property": ["Our DFT code, r²SCAN single point with Bader charges (8 atoms, 2,000 k-points, spin-polarised): 5.5 min on 16 vCPUs (Intel Xeon)."]}}